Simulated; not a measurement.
{"formula": "Y5Si2Sb", "space_group": "I4/mcm", "property": "magnetic moments under pressure", "method": {"name": "r²SCAN, from cells of slightly less and more volume with the shape and atoms relaxed, at 0 K", "program": "dft", "known_error": "In our tests of r²SCAN on three strongly magnetic metals, the net moment's fall with pressure was within 12% of the measured one in two of them, but three times too small in YFe₂, and in 29 crystals whose d ln m/d ln V was 1 or more, another meta-GGA found no magnetic order in half, and typically differed by a factor of two in the rest."}, "notes": ["The values leave out spin–orbit coupling.", "The remaining notes are on the crystal's structure and ground state.", "r²SCAN can give a metal moments that are too large, or that the real one lacks, and can choose the wrong order."], "values": {"log_moment_slope_with_log_volume": -0.66, "hydrostatic_bulk_modulus_GPa": 63.1}, "structure": {"cell": {"a": 7.782, "c": 13.63}, "sites": [["Y", "4c", 0, 0, 0], ["Y", "16l", 0.159, 0.659, 0.1402], ["Si", "8h", 0.3562, 0.8562, 0], ["Sb", "4a", 0, 0, 0.25]], "relaxed_in": "r²SCAN", "starting_structure": "a calculated one from the Alexandria database"}, "ground_state": {"method": "r²SCAN", "program": "dft", "energy_above_hull_meV_per_atom": 34, "magnetic_order": "ferromagnetic"}, "notes_on_the_results": {"notes": ["With 2% less and more volume (steps of 0.02 in ln V), and the shape and atoms relaxed, in the same magnetic order, the pressure changes by +1.30 and −1.23 GPa, which is a bulk modulus of 63.1 GPa. Each 1% of volume changes a by 0.37% and c by 0.27%.", "The integral of the spin density's size, which is 0.29 μB per atom, changes by +1.49% when squeezed and by −1.16% when stretched, so d ln m/d ln V is −0.66. The net moment changes by +0.005 and −0.013 μB per formula unit."]}, "run_times": {"this_property": ["r²SCAN relaxation in a fixed cell, 7 runs (16 atoms, 245 k-points, spin-polarised): from 19 s (2 steps) to 84 s (3 steps) on 16 vCPUs, summing to 5.3 min."]}}